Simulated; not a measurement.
{"formula": "C2H8CuMoN2O4", "space_group": "P2_1/c", "property": "orbital make-up of the electronic states", "method": {"name": "r²SCAN+rVV10, with Löwdin's projections of the states", "program": "our DFT code", "known_error": "In our tests on 61 crystals, our DFT code and VASP agreed within 0.05 eV on a centre and 1 point on a share nine times in ten, but another choice of orbitals often changes a share by 10 to 60% of itself, and typically moves a centre by 0.1 eV, or by 0.3 for an early metal's d and 0.7 for a metal's p."}, "notes": ["Our DFT code projects the states on free atoms' orbitals, made orthogonal by Löwdin's method, and our own script averages over energy, so counts and shares are approximate.", "A shell's centre is the mean energy of the middle 80% of its filled states, over all its element's atoms, and its marks are the means around their 10% and 90% points. Its count includes its share of the bonds, so a formally empty shell has one too.", "Energies are from the valence-band top, and states are counted down to −12 eV. A shell may have gaps between its marks, so its centre is a mean and needn't be a level. Weight in a distant band can pull a mark far out, and the centre too.", "The shares of the highest filled and the lowest empty state are means over any states that are degenerate with them. Those within 0.3 eV can differ, since a flatter band nearby can outweigh that state.", "The rest of the states lies in shells that aren't named, such as most elements' outer s, or in no orbital, as between the atoms. Most metals' empty p shells aren't projected on, so their neighbours' counts and shares take in part of that weight.", "The remaining notes are on the crystal's structure and ground state.", "r²SCAN binds monovalent Cu in oxides too weakly against divalent Cu and the metal, by about 0.1 eV for each Cu atom in our test against measurement. So it makes Cu₂O unstable against CuO and Cu, though the real one is stable.", "Without a U, the gap in r²SCAN+rVV10 of a compound with moments on an open d shell can be several times too narrow.", "r²SCAN+rVV10 can choose the wrong magnetic order, or give one to a crystal that really has none."], "caution": "Some of these results are doubtful; see the notes after them.", "values": {"filled_shells": {"N 2p": {"electrons_per_atom": 4.1, "centre_eV": -5.81, "lower_mark_eV": -8.8, "upper_mark_eV": -1.9}, "H 1s": {"electrons_per_atom": 0.6, "centre_eV": -6.24, "lower_mark_eV": -10.0, "upper_mark_eV": -3.2}, "Cu 3d": {"electrons_per_atom": 9.2, "centre_eV": -1.94, "lower_mark_eV": -4.4, "upper_mark_eV": -0.5}, "Mo 4d": {"electrons_per_atom": 3.5, "centre_eV": -4.63, "lower_mark_eV": -5.8, "upper_mark_eV": -3.1}, "C 2p": {"electrons_per_atom": 2.9, "centre_eV": -5.73, "lower_mark_eV": -8.8, "upper_mark_eV": -3.2}, "O 2p": {"electrons_per_atom": 4.8, "centre_eV": -3.1, "lower_mark_eV": -5.4, "upper_mark_eV": -1.4}}, "shares_within_0.3_eV_of_the_valence_band_top_percent": {"Cu 3d": 49, "O 2p": 21, "N 2p": 19, "Mo 4d": 2, "H 1s": 1, "C 2p": 1, "the rest": 6}, "shares_within_0.3_eV_of_the_conduction_band_bottom_percent": {"Cu 3d": 55, "N 2p": 19, "O 2p": 11, "Mo 4d": 6, "H 1s": 1, "C 2p": 1, "the rest": 7}, "shares_of_the_highest_filled_state_percent": {"N 2p": 34, "Cu 3d": 34, "O 2p": 21, "Mo 4d": 3, "H 1s": 2, "C 2p": 1, "the rest": 6}, "shares_of_the_lowest_empty_state_percent": {"Cu 3d": 56, "N 2p": 18, "O 2p": 11, "Mo 4d": 7, "H 1s": 1, "C 2p": 1, "the rest": 7}, "other_spins_edge_below_the_valence_band_top_eV": 0.09, "other_spins_edge_above_the_conduction_band_bottom_eV": 1.51, "top_and_bottom_have_opposite_spins": true}, "structure": {"cell": {"a": 9.72, "b": 9.336, "c": 7.617, "beta": 109.07}, "sites": [["N", "4e", 0.1605, 0.1812, 0.1925], ["N", "4e", 0.3369, 0.5525, 0.7464], ["H", "4e", 0.0874, 0.2226, 0.0743], ["H", "4e", 0.1394, 0.2301, 0.3004], ["H", "4e", 0.3171, 0.1899, 0.0591], ["H", "4e", 0.3538, 0.1915, 0.7499], ["H", "4e", 0.3568, 0.5778, 0.6256], ["H", "4e", 0.3737, 0.6357, 0.8362], ["H", "4e", 0.3981, 0.0956, 0.4616], ["H", "4e", 0.5168, 0.0931, 0.3246], ["Cu", "4e", 0.1231, 0.5302, 0.6964], ["Mo", "4e", 0.1758, 0.6006, 0.2234], ["C", "4e", 0.3126, 0.2018, 0.1999], ["C", "4e", 0.4039, 0.0857, 0.3215], ["O", "4e", 0.0841, 0.0045, 0.8487], ["O", "4e", 0.0825, 0.7331, 0.6507], ["O", "4e", 0.1849, 0.5075, 0.0281], ["O", "4e", 0.351, 0.6367, 0.3746]], "relaxed_in": "r²SCAN+rVV10", "starting_structure": "a measured one from the Crystallography Open Database"}, "ground_state": {"method": "r²SCAN+rVV10", "program": "our DFT code", "energy_above_hull_meV_per_atom": 121, "magnetic_order": "ferromagnetic", "kind_of_order_is_decided_in_this_method": false}, "notes_on_the_results": {"notes": ["What a shell has below the lowest energy that is counted, as in the 2s bands of N, O and F, is left out, so its count can be short. That limit may run through a band here, so the marks and centres of H 1s may depend on it.", "The remaining notes are on the crystal's structure and ground state.", "The magnetic order is undecided, since the lowest states are too close to rank with confidence."]}, "run_times": {"this_property": ["Our DFT code, r²SCAN+rVV10 single point with density of states (72 atoms, 36 k-points, 288-point k-mesh for the density of states, spin-polarised): 8.2 min on 16 vCPUs (AMD EPYC)."]}}